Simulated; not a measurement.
{"formula": "BaSe2S", "space_group": "P-42_1m", "property": "relaxed structure and formation energy", "method": {"name": "r²SCAN+rVV10", "program": "dft", "known_error": "On compounds with a large volume per atom in our tests, it missed measured formation enthalpies by 0.06 eV per atom and volumes by 1.7% on average. Its competing phases and elements may have used one too. Put on one zero, their energies agreed within 0.13 meV per atom in nine of ten, but about one magnetic run in fifty ended in another state."}, "notes": ["A learned potential took the relaxation's first steps, and DFT finished it. No distortion of lower symmetry was looked for, except any that an order of spins or orbitals brings, so the crystal may be unstable against one.", "The hull is built from a list of measured and predicted phases of these elements, in the same method. Most of those were relaxed by a learned potential and then loosely by DFT, which in a few left the potential's cell as it was.", "The formation energy is relative to bcc Ba, trigonal Se and orthorhombic S₈.", "Our list of phases has no other structure of this formula, so none was compared.", "The gap in r²SCAN+rVV10 is typically 20 to 30% too narrow, by our tests."], "values": {"formation_energy_eV_per_atom": -1.237, "energy_above_hull_meV_per_atom": 52, "cohesive_energy_eV_per_atom": 3.91, "band_gap_eV": 1.29, "gap_is_direct": false, "least_direct_gap_eV": 1.38, "density_g_per_cm3": 4.96, "volume_Å3_per_atom": 27.4, "magnetic_order": "none", "dimensions_of_bonding": 3, "is_polar": false, "nearest_neighbours_Å": {"Se–S": 2.24, "Ba–Se": 3.32}, "neighbours": {"Ba": "8 Se (4 at 3.32 and 4 at 3.44 Å) and 4 S at 3.67 Å", "Se": "1 S at 2.24 Å and 4 Ba (2 at 3.32 and 2 at 3.44 Å)", "S": "2 Se at 2.24 Å (115° apart) and 4 Ba at 3.67 Å"}, "lowest_mixture_of_other_formulas": [{"formula": "BaSe3", "space_group": "P-42_1m", "share_of_atoms": 0.5, "formation_energy_eV_per_atom": -1.266, "structure_is_from": "the Materials Project"}, {"formula": "BaSeS2", "space_group": "P-42_1m", "share_of_atoms": 0.5, "formation_energy_eV_per_atom": -1.312, "structure_is_from": "OQMD"}], "energy_above_that_mixture_meV_per_atom": 52}, "structure": {"cell": {"a": 7.139, "c": 4.301}, "sites": [["Ba", "2a", 0, 0, 0], ["Se", "4e", 0.1872, 0.6872, 0.4787], ["S", "2c", 0, 0.5, 0.1984]], "relaxed_in": "r²SCAN+rVV10", "before_relaxation": {"source": "a calculated one from the Open Quantum Materials Database", "space_group": "P-42_1m", "cell": {"a": 7.256, "c": 4.37}, "sites": [["Ba", "2a", 0, 0, 0], ["Se", "4e", 0.1869, 0.6869, 0.477], ["S", "2c", 0, 0.5, 0.2019]]}}, "notes_on_the_results": {"notes": ["Through its 4 S, Ba shares edges with 4 Ba, and corners with 4 Ba (Ba–S–Ba 153°). That count leaves out Se.", "The relaxed crystal is itself among the listed phases, one from OQMD.", "No moments survive from a start with parallel spins.", "The band gap is indirect, from Γ to a point near k = (0, 0, 0.15). At their nearest, the two edges' k-points lie 0.22 Å⁻¹ apart. The least direct gap lies at a point near k = (0, 0, 0.05). Here k is in the reciprocal axes of the conventional cell."]}, "run_times": {"relaxation_and_ground_state": ["The learned potential PET-MAD, first guess at the structure, which DFT may not use (8 atoms): 8 s on 4 vCPUs (Intel Xeon).", "r²SCAN+rVV10 single point, 2 runs (8 atoms): 15 s (180 k-points) and 16 s (48 k-points, spin-polarised) on 4 vCPUs (Intel Xeon).", "r²SCAN+rVV10 relaxation (8 atoms, 48 k-points, 8 steps): 10 s on 4 vCPUs (AMD EPYC 9R45).", "r²SCAN+rVV10 single point with band energies, 4 runs (8 atoms, 48 k-points): from 7 s (bands at 6 k-points) to 13 s (bands at 48 k-points) on 4 vCPUs (Intel Xeon), summing to 37 s.", "Together these used 5.7 vCPU-minutes."]}}